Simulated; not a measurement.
{"formula": "Na3Bi2PuS6", "space_group": "C2/m", "property": "band gap", "method": {"name": "HSE06, without phonons or spin–orbit coupling", "program": "dft", "known_error": "We have no test on such magnets, and in our tests on four magnetic dioxides of actinides HSE06 missed the measured gap by 0.3 eV on average."}, "notes": ["Whether the gap is direct is judged in the zone of the magnetic cell, which is twice as large as the crystal's primitive cell and folds its bands.", "Spin–orbit coupling, which is left out, may narrow this gap.", "In our tests on 266 insulators with bismuth, it took 0.45 eV off the gap in the median, and up to 1.7.", "HSE06 with spin–orbit coupling isn't set up here for magnets.", "The remaining notes are on the crystal's structure and ground state.", "A partly filled 5f shell has several states in r²SCAN, and a calculation can end in one that is up to 0.1 eV per atom above the lowest, with another gap and another ranking of the magnetic orders.", "r²SCAN puts the filled 5f levels of plutonium too high and the empty ones too low, so the real gap may be much wider than r²SCAN's.", "The ground state's two gaps alone don't show whether spin–orbit coupling has inverted the bands.", "r²SCAN can choose the wrong magnetic order, or give one to a crystal that really has none."], "caution": "The crystal's structure or ground state is in some doubt; see the notes after the results.", "values": {"band_gap_eV": 2.69, "gap_type": "indirect", "least_direct_gap_eV": 2.82, "band_gap_with_spin_orbit_eV": null}, "structure": {"cell": {"a": 7.043, "b": 12.207, "c": 7.081, "beta": 109.34}, "sites": [["Na", "2a", 0, 0, 0], ["Na", "4g", 0, 0.3297, 0], ["Bi", "4h", 0, 0.1661, 0.5], ["Pu", "2d", 0, 0.5, 0.5], ["S", "4i", 0.2473, 0, 0.7358], ["S", "8j", 0.2447, 0.3341, 0.7364]], "relaxed_in": "r²SCAN", "starting_structure": "a calculated one from the Alexandria database"}, "ground_state": {"method": "r²SCAN", "program": "dft", "energy_above_hull_meV_per_atom": 0, "band_gap_eV": 1.02, "band_gap_with_spin_orbit_eV": 0.63, "magnetic_order": "antiferromagnetic"}, "notes_on_the_results": {"notes": ["The remaining notes are on the crystal's structure and ground state.", "The ground state's moments on plutonium are the spins alone, without the orbital moments that spin–orbit coupling brings. The real moments on plutonium, and their order, may be quite different, or they may vanish."]}, "run_times": {"this_property": ["HSE06 single point with band energies, 2 runs (24 atoms, 18 k-points, bands at 9 k-points, spin-polarised): 13 to 14 min each on 32 vCPUs (Intel Xeon).", "PBEsol+U single point, 2 runs (24 atoms, 4 k-points, spin-polarised): 15 s to 2.6 min each on 4 vCPUs (Intel Xeon).", "PBEsol+U search for the lowest filling of the orbitals (24 atoms, 4 k-points, spin-polarised, light settings): 2.8 min on 4 vCPUs (Intel Xeon).", "Together these used 15 vCPU-hours."]}}